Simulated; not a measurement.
{"formula": "V6Au2CN", "space_group": "P4/mmm", "property": "Mössbauer parameters", "of": {"nucleus": "197Au"}, "method": {"name": "r²SCAN", "program": "dft", "known_error": "Those of linear gold(I) were 11 to 38% too small, and those of square-planar gold(III) up to 1.9 mm/s off, most of all where the measured one is near zero. These runs use the DFT code's usual PAW data, as the ground state did."}, "notes": ["The hyperfine field rests on the calculated magnetic order, leaves out its orbital and dipolar parts, which can be as large, and isn't given as a value. It has hardly been tested at this nucleus, and may be several times off.", "Spin–orbit coupling is left out, which can move the gradients at and beside Au. In our tests it moved some heavy elements' by next to nothing, and Bi's in Bi₂Se₃ by over half.", "The gradients are those of the magnetic state, whose order, uneven filling of the orbitals or slight distortion can give a site a gradient or an asymmetry that the structure's symmetry forbids.", "Where the asymmetry is near 1, the signs and Vzz's axis say little.", "The line was fitted to shifts from −1.47 to +2.45 mm/s, so one outside that range may be further off.", "The remaining notes are on the crystal's structure and ground state.", "r²SCAN can give a metal moments that are too large, or that the real one lacks, and can choose the wrong order."], "caution": "The crystal's structure or ground state is in some doubt; see the notes after the results.", "values": {"sites": {"Au": {"isomer_shift_mm_per_s": null, "quadrupole_splitting_mm_per_s": 0.31, "Vzz_1e21_V_per_m2": 2.65, "asymmetry": 0.83, "Vzz_axis": "at right angles to c (towards a neighbouring V)", "contact_hyperfine_field_T": null}}}, "structure": {"cell": {"a": 4.004, "c": 7.997}, "sites": [["V", "2e", 0, 0.5, 0.5], ["V", "2f", 0, 0.5, 0], ["V", "2g", 0, 0, 0.251], ["Au", "2h", 0.5, 0.5, 0.2501], ["C", "1a", 0, 0, 0], ["N", "1b", 0, 0, 0.5]], "relaxed_in": "r²SCAN", "starting_structure": "a calculated one, made by putting other elements into a structure from the Materials Project or the Crystallography Open Database and relaxing it with the learned potential PET-OMat"}, "ground_state": {"method": "r²SCAN", "program": "dft", "energy_above_hull_meV_per_atom": 1, "magnetic_order": "antiferromagnetic"}, "notes_on_the_results": {"notes": ["The parameters are for atoms at rest. Velocities are for the γ ray of 77.3 keV. The splitting has the sign of eQVzz, for the ground level's tabulated quadrupole moment Q of +547 mb (Stone, IAEA, INDC(NDS)-0833, 2021).", "At Au the isomer shift comes out as +4.69 mm/s.", "At Au the calculation gives a contact hyperfine field of size 0.7 T.", "By Löwdin's projections in the DFT code, Au's d orbitals hold 9.52 electrons, and dxy + dx²−y² − (dxz + dyz)/2 − dz² is +0.01, with z along the axis of Vzz. These counts move charge from anions to cations, so they compare only between sites with like neighbours, and to about 0.03 electron. A positive imbalance makes Vzz more positive, but uneven p orbitals, which aren't counted, often outweigh it.", "The isomer shift is against a source in Pt, from the density at the nucleus by a straight line that is fitted to the measured shifts of 12 sites. It misses those by nearly a fifth of their range, so the shift isn't given as a value.", "The remaining notes are on the crystal's structure and ground state.", "In its magnetic order, a distortion strains the crystal by up to 0.6% and shifts atoms by up to 0.02 Å, which is averaged out in the structure that is given."]}, "run_times": {"this_property": ["r²SCAN single point with electric field gradients (20 atoms, 756 k-points, spin-polarised): 3.7 min on 16 vCPUs (Intel Xeon).", "r²SCAN single point with electric field gradients on a coarser k-mesh as a check (20 atoms, 350 k-points, spin-polarised): 2.9 min on 16 vCPUs (Intel Xeon).", "r²SCAN single point (20 atoms, 360 k-points, spin-polarised): 2.2 min on 16 vCPUs (AMD EPYC).", "Together these used 2.3 vCPU-hours."]}}